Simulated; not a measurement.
{"formula": "Nb2O5", "space_group": "C2/c", "property": "barrier to an ion's migration", "of": {"ion": "O", "charge": -2, "mechanism": "vacancy", "path": "the easiest"}, "method": {"name": "r²SCAN in a supercell, on paths from nudged elastic bands in the learned potential PET-MAD", "program": "The DFT code, with UPET 0.3.1 and ASE 3.30 for the paths", "known_error": "For doubly charged ions in crystals without moments we have compared only four barriers with measurements, which plain r²SCAN missed by 0.1 to 0.3 eV, three of them too low."}, "notes": ["The barrier is the least energy, above the lowest form of one isolated vacancy, at which the hops that were found join into an endless path. The energy to make the vacancy, its binding to other defects, and zero-point motion are left out.", "The supercell has 84 atoms and repeats every 10.4 Å, with the crystal's lattice held. The vacancy is made by removing O²⁻, against a uniform background charge, so no polaron goes with it.", "The potential's own values and the size corrections come from structures that the learned potential PET-MAD relaxed and DFT didn't. The potential was trained on r²SCAN, and has no notion of charge.", "Each energy has its own size correction, for the strain between the defect and its periodic copies, which the potential finds in a cell of 252 atoms. By a sum over point charges, the charge's interaction with its copies makes the barrier too high by about 0.5 eV divided by the static permittivity, which wasn't calculated.", "The limiting hop is that of DFT's path, and needn't be the one that sets the potential's own barrier.", "An element's sites are numbered in the order in which the structure lists them.", "Fixed settings of the search for hops, unless a run says otherwise: BFGS relaxes the defect's forms to 0.015 eV/Å or for 150 steps, whichever comes first. A band starts with 5 to 9 images between its ends, and has springs of 1 eV/Å² and the improved tangent. FIRE moves it to 0.3 eV/Å or for 25 steps, and then, with its top image climbing and looser limits for the others, to 0.04 eV/Å or for 80 steps. A band that passes a resting place is split there. A top image that hasn't settled is then moved on its own, by BFGS. A hop is given up if its ends relax to other places, if over 0.12 eV/Å is left on its top image, or if an atom jumps over 2.2 Å between images. In a larger cell BFGS relaxes each form and saddle to 0.01 eV/Å or for 110 steps, with a saddle kept from moving along its band. Any band still running 120 minutes into the search is stopped, and so is any relaxation at 180 minutes.", "Fixed settings of DFT's correction of a hop: it takes up to 10 quasi-Newton steps, which start from the potential's force constants and move no atom over 0.2 Å. They end once the next is predicted to change the energy by under 0.02 eV, or 0.06 after the last that is allowed, and that change is added. A saddle whose first forces reach 0.15 eV/Å (rms) is also tested by a step off it.", "The remaining notes are on the crystal's structure and ground state.", "In a wide-gap oxide of Ti, V, Nb, Ta, Mo or W, the gap in r²SCAN is typically 0 to 15% below the measured edge of absorption, by our tests."], "caution": "Some of these results are doubtful; see the notes after them.", "structure": {"cell": {"a": 12.795, "b": 4.893, "c": 5.578, "beta": 104.56}, "sites": [["Nb", "8f", 0.1403, 0.2423, 0.251], ["O", "4e", 0, 0.1057, 0.25], ["O", "8f", 0.1099, 0.4453, 0.9733], ["O", "8f", 0.2055, 0.07, 0.628]], "relaxed_in": "r²SCAN", "starting_structure": "a measured one from the Crystallography Open Database"}, "values": {"barrier_eV": 1.27, "path_crosses_the_crystal": "in the bc plane", "hops_calculated_in_DFT": [{"between": "O2 and O3", "length_Å": 2.64, "saddle_above_the_lowest_form_eV": 1.09}, {"between": "O2 and O3", "length_Å": 2.84, "saddle_above_the_lowest_form_eV": 1.13}, {"between": "O2 and O2", "length_Å": 2.84, "direction": "in the bc plane", "saddle_above_the_lowest_form_eV": 1.27}, {"between": "O2 and O3", "length_Å": 2.71, "saddle_above_the_lowest_form_eV": 1.29}, {"between": "O3 and O3", "length_Å": 2.69, "saddle_above_the_lowest_form_eV": 1.32}], "neighbours_of_the_moving_ion": {"at_the_limiting_saddle": "1 Nb at 1.73 Å and 4 O at 2.56 to 2.71 Å", "nearest_other_atom_there": "O at 3.08 Å", "nearest_Nb_there_had_they_not_moved": "1.47 Å", "nearest_Nb_when_it_is_on_its_lattice_site": "2 at 1.80 to 2.07 Å"}, "size_correction_in_the_barrier_eV": -0.06, "by_the_learned_potential_alone": {"barrier_eV": 1.21, "energies_along_the_limiting_hop_without_size_correction_eV": [0.0, 0.86, 1.36, 1.25, 0.84, 0.27, 0.0], "limiting_hop_bows_by_Å": 0.1}}, "ground_state": {"method": "r²SCAN", "program": "dft", "energy_above_hull_meV_per_atom": 0, "magnetic_order": "none"}, "notes_on_the_results": {"notes": ["As the potential relaxes it, without DFT, the vacancy is lowest at O2. It is 0.53 eV higher at O3 and 0.75 eV higher at O1.", "On the potential's vacancy and saddle, r²SCAN found forces of 0.14 eV/Å (rms). Relaxing them in r²SCAN moved atoms by up to 0.08 Å. That took 1 step for the vacancy and 1 step for the saddle.", "Joining hops into one network in all three directions takes 1.60 eV, by a calculation that rests partly on structures which only the potential relaxed.", "In the supercell the potential has 1.22 eV for the saddle that limits its own easiest path, and on the same structures, with no atom moved, a second potential, PET-OMat, has 1.35 eV.", "The search follows a limited number of forms and hops, and can miss a lower path. Of 23 candidate hops, 10 were followed to a saddle, and 1 of those proved to be several hops in a row."]}, "run_times": {"this_property": ["The learned potential PET-MAD, relaxations and nudged elastic bands for a vacancy's hops (83 atoms, at least 10 paths, minima and saddles relaxed again with 251 atoms): 23 min on 16 vCPUs (AMD EPYC).", "The learned potential PET-MAD, finite-difference Hessian to precondition DFT's steps, 6 runs (83 atoms): 59 to 68 s each on 4 vCPUs (AMD EPYC), summing to 6.3 min.", "r²SCAN single point, 12 runs (83 atoms, 1 k-point, charged cell): 39 to 55 s each on 4 vCPUs (Intel Xeon), summing to 9.6 min.", "Together these used 7.1 vCPU-hours."]}}